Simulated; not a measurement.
{"formula": "Pd3BiSb", "space_group": "C2/m", "property": "optical response and colour of a metal", "method": {"name": "r²SCAN", "program": "dft", "known_error": "In our tests on 21 metals, its reflectance near 633 nm missed the measured one by 4 percentage points in the median, but by 19 to 28 in copper, TiN and AuAl₂, and in an earlier test by 38 in VN."}, "notes": ["The spectrum is that of independent particles, without local fields or spin–orbit coupling. The free electrons' damping isn't calculated, but taken as 0.1 eV. The transitions between bands are smeared by 0.1 eV, and their lifetimes, which would smooth peaks and dips, are left out.", "A reflectance is a flat surface's at normal incidence, and the colour is that of its mirror reflection in daylight. They and ε are means over polarisations. The film is free-standing and has that mean ε, and the sunlight is AM1.5G. The sphere is far smaller than the wavelength, and a value for a range is a mean over photon energy.", "The lowest plasmon is taken as the first energy at which ε₁ rises through zero with an ε₂ under 2, or under 5 if that zero is sharp. The strongest peak of energy loss can lie far higher. Over 8 eV ε₁ often grazes zero, so the plasmon can be many eV wide, and another zero could have counted. Its energy hasn't been tested against measurement."], "structure": {"cell": {"a": 10.348, "b": 6.011, "c": 6.565, "beta": 106.45}, "sites": [["Pd", "4i", 0.0553, 0, 0.3152], ["Pd", "8j", 0.1872, 0.2556, 0.6756], ["Bi", "4i", 0.4396, 0, 0.7163], ["Sb", "4i", 0.17, 0, -0.0001]], "relaxed_in": "r²SCAN", "starting_structure": "a calculated one from the Alexandria database"}, "values": {"unscreened_plasma_energy_of_free_electrons_eV": 4.58, "least_unscreened_plasma_energy_over_polarisations_eV": 4.11, "polarisation_of_plasmon_and_onset": "in the direction in which the crystal conducts best", "lowest_plasmon_eV": 13.13, "interband_onset_eV": null, "reflectance_percent": {"450 nm": 53, "550 nm": 57, "633 nm": 62, "650 nm": 63}, "permittivity_at_633_nm": {"ε1": -7.8, "ε2": 17}, "interband_ε2": {"0.5 eV": 96, "0.75 eV": 58, "1 eV": 40, "1.25 eV": 29, "1.5 eV": 22, "2 eV": 16, "3 eV": 10, "5 eV": 8.2}, "plasmonic_quality_−ε1/ε2_at_633_nm": 0.46, "colour_CIELAB": {"L*": 81, "a*": 1, "b*": 5, "C*": 5}, "sunlight_absorbed_by_an_opaque_piece_percent": 35, "daylight_through_a_10_nm_film_percent": 28, "width_of_hyperbolic_range_eV": 0.0, "absorption_of_a_small_sphere_in_water_um2_per_um3": {"400 to 700 nm": 20, "700 to 1350 nm": 4.5}, "mean_interband_ε2_from_800_to_2500_nm": 45}, "ground_state": {"method": "r²SCAN", "program": "dft", "energy_above_hull_meV_per_atom": 83, "magnetic_order": "none"}, "notes_on_the_results": {"notes": ["The free electrons' plasma energy is 4.58 eV (5.3 nearly perpendicular to the ab plane, 4.2 along b and 4.1 at 4° from a). The plasmon is given for light polarised in the direction in which the crystal conducts best. That polarisation's ε₁ first rises through zero at 4.10 eV, but with an ε₂ of 7.8 that is too damped to count as a plasmon. The lowest zero that is sharp, or has little loss, is the plasmon at 13.13 eV.", "For light polarised in the direction in which the crystal conducts best, the ε₂ of the transitions between bands is already over 1 at 0.3 eV, the lowest energy that is looked at, so no onset is given. A clear window, in which it stays under 1 just above the plasmon, is looked for only where the plasmon lies under 5 eV.", "At 633 nm, by axis, ε is −13 + 15i perpendicular to the ab plane, −5.4 + 16i along b and −5.3 + 20i along a. Depending on the polarisation, the reflectance runs from 58 to 69%, a contrast of 11 points.", "The absorption of a small sphere of it in water has no strong, clear peak between 0.5 and 5 eV, but rises to 62 μm² per μm³ by 5 eV. The sphere's plasmon needs ε₁ near −3.5 and a small ε₂.", "From 3.85 eV to 4.15 eV, ε₁ is negative for one polarisation and positive for another, and that is the widest of several such stretches. But to count as hyperbolic it has to be larger in size than ε₂ in both, and no such range is 0.05 eV wide. Within that stretch it comes nearest at 4.01 eV, where ε is −0.50 + 7.8i at 34° from c and 0.57 + 8.6i at 17° from a."]}, "run_times": {"this_property": ["r²SCAN single point with independent-particle optics (10 atoms, 324 k-points, 162-point k-mesh for the optics, 173 bands, k·p interpolation between the k-points): 45 s on 16 vCPUs (AMD EPYC)."]}}